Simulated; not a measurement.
{"formula": "Cs3ScPu2Se6", "space_group": "C2/m", "property": "magnetic ground state among collinear orders", "method": {"name": "r²SCAN+rVV10", "program": "dft", "known_error": "On compounds of Ce, Yb and the actinides in our tests, it told rightly whether a magnet has a net moment or is an antiferromagnet in 29 of 41, and gave moments to 30 of 43 that have no magnetic order."}, "notes": ["The moments are spins alone, and a site's is that within a sphere whose radius is about 0.4 of its atom's shortest bond.", "A label such as Se1 counts that element's sites, in the structure's order.", "The values with spin–orbit coupling rest on a further run, with no atom moved and the spins started along c. All the others leave it out. A small change in an actinide's spin doesn't show that the coupling matters little.", "A partly filled 5f shell has several states in r²SCAN, and a calculation can end in one that is up to 0.1 eV per atom above the lowest, with another gap and another ranking of the magnetic orders.", "The moments on plutonium are the spins alone, without the orbital moment, which opposes the spin and is usually as large or larger. The real moments on plutonium, and their order, may be quite different, or they may vanish. With five 5f electrons plutonium's real moment is about 1 μB at most, and with six it is zero, so a larger spin here doesn't mean a larger real moment.", "r²SCAN puts the filled 5f levels of plutonium too high and the empty ones too low, so the real gap may be much wider than r²SCAN's."], "caution": "Some of these results are doubtful; see the notes after them.", "structure": {"cell": {"a": 7.296, "b": 12.758, "c": 8.622, "beta": 106.57}, "sites": [["Cs", "2a", 0, 0, 0], ["Cs", "4g", 0, 0.3296, 0], ["Sc", "2d", 0, 0.5, 0.5], ["Pu", "4h", 0, 0.1662, 0.5], ["Se", "4i", 0.2451, 0, 0.6859], ["Se", "8j", 0.2189, 0.3421, 0.6835]], "relaxed_in": "r²SCAN+rVV10", "starting_structure": "a calculated one from the Alexandria database"}, "values": {"magnetic_order": "ferromagnetic", "kind_of_order_is_decided_in_this_method": false, "net_moment_μB_per_formula_unit": 10.0, "magnetisation_T": 0.3, "site_moments_μB": {"Pu": 4.82, "Se1": -0.05, "Se2": -0.05}, "with_spin_orbit": {"sizes_of_spin_moments_μB": {"Pu": 4.64}, "net_spin_moment_μB_per_formula_unit": 9.7}, "without_it_on_the_same_k_points": {"sizes_of_spin_moments_μB": {"Pu": 4.82}, "net_spin_moment_μB_per_formula_unit": 10.0}, "list_of_orders": [{"order": "spins opposed in none of the Pu–Pu pairs at 4.23 Å and all at 8.62 Å", "energy_meV_per_magnetic_atom": -0.3}, {"order": "parallel spins", "energy_meV_per_magnetic_atom": 0}, {"order": "spins opposed in 1/3 of the Pu–Pu pairs at 4.23 Å and none at 8.62 Å", "energy_meV_per_magnetic_atom": 0.4}, {"order": "spins opposed in 1/3 of the Pu–Pu pairs at 4.23 Å and all at 8.62 Å", "energy_meV_per_magnetic_atom": 0.5}, {"order": "spins opposed in all of the Pu–Pu pairs at 4.23 Å and none at 8.62 Å", "energy_meV_per_magnetic_atom": 7.8}]}, "ground_state": {"method": "r²SCAN+rVV10", "program": "dft", "energy_above_hull_meV_per_atom": 12}, "notes_on_the_results": {"notes": ["By their coarse meshes of k-points, the list's energies can be several meV off.", "The magnetic order is undecided, since the lowest states are too close to rank with confidence. One of them has opposed spins and no net moment, and the values are for another.", "No state is clearly lower than this one, of those found from 11 collinear starts. The list's distances and energies, per Pu, are from rougher runs with fewer k-points, on the structure relaxed from parallel spins. With the two compared states relaxed and with the full k-points, the best other state (spins opposed in 1/3 of the pairs at 4.23 Å and 1/4 at 8.62 Å) lies 0.4 meV per Pu lower. That is so slight that parallel spins are shown by convention. The gap depends on the order: in r²SCAN+rVV10 and on the same k-points, another state, with opposed spins and no net moment, has a gap that is 0.26 eV wider. The list leaves out further states, from +1.0 up."]}}